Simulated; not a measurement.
{"formula": "PdV4Te8", "space_group": "R-3m", "property": "relaxed structure and formation energy", "method": {"name": "r²SCAN+rVV10", "program": "dft"}, "notes": ["A learned potential took the relaxation's first steps, and DFT finished it. No distortion of lower symmetry was looked for, except any that an order of spins or orbitals brings, so the crystal may be unstable against one.", "The values with spin–orbit coupling rest on a further run, with no atom moved and the spins started along c. All the others leave it out.", "The hull is built from a list of measured and predicted phases of these elements, in the same method. Most of those were relaxed by a learned potential and then loosely by DFT, which in a few left the potential's cell as it was.", "In our tests the cohesive energies of 22 transition metals missed by 0.4 eV per atom on average, and a compound carries its elements' errors in proportion.", "The states at the Fermi level are averaged over about 0.1 eV.", "A label such as V1 counts that element's sites, in the structure's order.", "The formation energy is relative to fcc Pd (ferromagnetic in r²SCAN+rVV10, unlike the real metal; the moments lower that metal by about 10 meV per Pd atom), bcc V and trigonal Te.", "Our list of phases has no other structure of this formula, so none was compared.", "r²SCAN+rVV10 can give a metal moments that are too large, or that the real one lacks, and can choose the wrong order."], "caution": "Some of these results are doubtful; see the notes after them.", "values": {"formation_energy_eV_per_atom": -0.389, "energy_above_hull_meV_per_atom": 146, "cohesive_energy_eV_per_atom": 3.79, "band_gap_eV": 0.0, "states_at_fermi_level_per_eV_per_atom": 0.68, "unenhanced_sommerfeld_coefficient_mJ_per_K2_per_mol_of_atoms": 1.6, "density_g_per_cm3": 6.68, "volume_Å3_per_atom": 25.47, "magnetic_order": "ferrimagnetic", "kind_of_order_is_decided_in_this_method": false, "net_moment_μB_per_formula_unit": 1.39, "formation_energy_with_spin_orbit_eV_per_atom": -0.386, "band_gap_with_spin_orbit_eV": 0.0, "states_at_fermi_level_with_spin_orbit_per_eV_per_atom": 0.68, "dimensions_of_bonding": 3, "is_polar": false, "nearest_neighbours_Å": {"V–Te": 2.73, "Pd–Te": 2.76}, "neighbours": {"Pd": "6 Te at 2.76 Å [PdTe₆ octahedron, angles 83 to 97°]", "V1": "6 Te at 2.76 Å [VTe₆ octahedron, angles 85 to 95°]", "V2": "6 Te (2 at 2.73 and 4 at 2.74 Å) [VTe₆ octahedron, angles 84 to 96°]", "Te1": "3 V at 2.73 Å", "Te2": "3 V (2 at 2.74 and 1 at 2.76 Å) and 1 Pd at 2.76 Å"}, "shortest_distances_of_other_pairs_Å": {"V–V": 3.69}, "lowest_mixture_of_other_formulas": [{"formula": "VTe2", "space_group": "Pa-3", "share_of_atoms": 0.692, "formation_energy_eV_per_atom": -0.547, "structure_is_by_analogy": true}, {"formula": "V3Te4", "space_group": "C2/m", "share_of_atoms": 0.179, "formation_energy_eV_per_atom": -0.595, "structure_is_from": "the Materials Project"}, {"formula": "Pd3Te2", "space_group": "R32", "share_of_atoms": 0.128, "formation_energy_eV_per_atom": -0.389, "structure_is_from": "OQMD"}], "energy_above_that_mixture_meV_per_atom": 146}, "structure": {"cell": {"a": 7.385, "c": 21.031}, "sites": [["Pd", "3a", 0, 0, 0], ["V", "3b", 0, 0, 0.5], ["V", "9d", 0.5, 0, 0.5], ["Te", "6c", 0, 0, 0.2477], ["Te", "18h", 0.1648, 0.8352, 0.0845]], "relaxed_in": "r²SCAN+rVV10", "before_relaxation": {"source": "a calculated one from the Alexandria database", "space_group": "R-3m", "cell": {"a": 7.188, "c": 22.292}, "sites": [["Pd", "3a", 0, 0, 0], ["V", "3b", 0, 0, 0.5], ["V", "9d", 0.5, 0, 0.5], ["Te", "6c", 0, 0, 0.2447], ["Te", "18h", 0.1635, 0.8365, 0.0882]]}}, "notes_on_the_results": {"notes": ["Through its 6 Te, Pd shares edges with 6 V, and corners with 6 V. Through its 6 Te, V1 shares edges with 6 V, and corners with 6 Pd. Through its 6 Te, V2 shares edges with 2 Pd and 6 V.", "The magnetic order is undecided, since the lowest states are too close to rank with confidence.", "The V ions lie on a symmetry axis and, by a rough count from the net moment, may have their d level partly filled, and no run started from a Jahn–Teller distortion that alternates from ion to ion. So r²SCAN+rVV10 could have missed a gap that needs such a distortion, or an order of the orbitals or charges."], "on_the_method": {"known_error": "On compounds with a large volume per atom in our tests, it missed measured formation enthalpies by 0.06 eV per atom and volumes by 1.7% on average. Its competing phases and elements may have used any of our builds. Put on one zero, their energies agreed within 0.13 meV per atom in nine of ten, but about one magnetic run in fifty ended in another state."}}, "run_times": {"relaxation_and_ground_state": ["The learned potential PET-OMat, first guess at the structure, which DFT may not use (13 atoms): 8 s on 4 vCPUs (Intel Xeon).", "r²SCAN+rVV10 single point, 3 runs (13 atoms): from 24 s (162 k-points, light settings) to 34 s (4×4×4 k-mesh, spin-polarised, light settings) on 4 vCPUs (Intel Xeon), summing to 83 s.", "r²SCAN+rVV10 single point, 14 runs (spin-polarised): from 11 s (13 atoms, 162 k-points, light settings) to 2.0 min (26 atoms, 100 k-points, light settings) on 16 vCPUs (Intel Xeon), summing to 9.6 min.", "r²SCAN+rVV10 relaxation, 4 runs (13 atoms, spin-polarised): from 18 s (5×5×5 k-mesh, 5 steps) to 70 s (5×5×5 k-mesh, 6 steps) on 16 vCPUs, summing to 2.4 min.", "r²SCAN+rVV10 single point with band energies (13 atoms, 320 k-points, bands at 90 k-points, spin-polarised): 52 s on 16 vCPUs (Intel Xeon).", "r²SCAN+rVV10 single point with density of states (13 atoms, 4×4×4 k-mesh, 8×8×8 k-mesh for the density of states, spin-polarised): 26 s on 16 vCPUs (Intel Xeon).", "r²SCAN+rVV10+SOC single point with density of states (13 atoms, 4×4×4 k-mesh, 8×8×8 k-mesh for the density of states): 1.8 min on 16 vCPUs (Intel Xeon).", "Together these used 4.1 vCPU-hours."]}}